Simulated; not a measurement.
{"formula": "KNaPuBr6", "space_group": "P-31c", "property": "magnetic ground state among collinear orders", "method": {"name": "r²SCAN+U (U = 1 eV on Pu)", "program": "dft", "known_error": "Our tests don't give its error for the magnetic order of a compound of Np or Pu, and it can choose the wrong order, or give one to a crystal that really has none."}, "notes": ["The moments are spins alone, and a site's is that within a sphere whose radius is about 0.4 of its atom's shortest bond.", "The values with spin–orbit coupling rest on a further run, with no atom moved and the spins started along c. All the others leave it out. A small change in an actinide's spin doesn't show that the coupling matters little.", "The moments on plutonium are the spins alone, without the orbital moment, which opposes the spin and is usually as large or larger. The real moments on plutonium, and their order, may be quite different, or they may vanish."], "caution": "Some of these results are doubtful; see the notes after them.", "structure": {"cell": {"a": 7.461, "c": 13.846}, "sites": [["K", "2b", 0, 0, 0], ["Na", "2c", "1/3", "2/3", 0.25], ["Pu", "2d", "2/3", "1/3", 0.25], ["Br", "12i", 0.0194, 0.3725, 0.6354]], "relaxed_in": "r²SCAN+U (U = 1 eV on Pu)", "starting_structure": "a calculated one from the Alexandria database"}, "values": {"magnetic_order": "ferromagnetic", "kind_of_order_is_decided_in_this_method": false, "net_moment_μB_per_formula_unit": 4.0, "magnetisation_T": 0.14, "site_moments_μB": {"Pu": 4.03, "Br": -0.04}, "with_spin_orbit": {"sizes_of_spin_moments_μB": {"Pu": 3.83}, "net_spin_moment_μB_per_formula_unit": 3.87}, "without_it_on_the_same_k_points": {"sizes_of_spin_moments_μB": {"Pu": 4.03}, "net_spin_moment_μB_per_formula_unit": 4.0}, "list_of_orders": [{"order": "spins opposed in none of the Pu–Pu pairs at 7.42 Å and all at 8.14 Å", "energy_meV_per_magnetic_atom": -0.1}, {"order": "spins opposed in none of the Pu–Pu pairs at 7.42 Å and half at 8.14 Å", "energy_meV_per_magnetic_atom": 0.0}, {"order": "parallel spins", "energy_meV_per_magnetic_atom": 0}, {"order": "spins opposed in half of the Pu–Pu pairs at 7.42 Å and all at 8.14 Å", "energy_meV_per_magnetic_atom": 0.1}, {"order": "spins opposed in all of the Pu–Pu pairs at 7.42 Å and none at 8.14 Å", "energy_meV_per_magnetic_atom": 0.1}]}, "ground_state": {"method": "r²SCAN+U", "program": "dft", "energy_above_hull_meV_per_atom": 10}, "notes_on_the_results": {"notes": ["By their coarse meshes of k-points, the list's energies can be several meV off.", "The magnetic order is undecided, since the lowest states are too close to rank with confidence. One of them has opposed spins and no net moment, and the values are for another. The spins lie 7.4 Å or more apart and hardly couple, so they would be paramagnetic at all but the lowest temperatures.", "This is the lowest state found from nine collinear starts. The list's distances and energies, per Pu, are from rougher runs with fewer k-points, on the structure relaxed from parallel spins. With the full k-points, and relaxed only where that promised a gain, the best other state lies within 0.1 meV per Pu of it. In the rougher runs, an opposed order at +0.3 meV per Pu has a gap in r²SCAN+U that is 0.11 eV wider than parallel spins'. The list leaves out further states, from +0.1 up.", "An order of the f orbitals strains the crystal by up to 1.2% and shifts atoms by up to 0.05 Å, which is averaged out in the structure that is given.", "The electrons with a U may settle in several states, and this is the lowest that a search found in this cell. The orbitals with a U have less symmetry than the starting structure, and the atoms were free to follow. An order of f orbitals can distort a crystal far more here than it really does. A run that starts from free atoms' orbitals, with high parallel spins, ends instead in another insulating state. That lies 26 meV per atom above the lowest state that a search of the orbitals finds, with both on a starting guess that a learned potential had relaxed and DFT hadn't."]}}